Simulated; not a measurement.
{"formula": "Mo12CoSi3", "space_group": "Pmmm", "property": "relaxed structure and formation energy", "method": {"name": "r²SCAN", "program": "dft", "known_error": "On magnetic metals in our tests, it missed measured formation enthalpies by 0.08 eV per atom and volumes by 2% on average. Its competing phases and elements may have used any of our builds. Put on one zero, their energies agreed within 0.13 meV per atom in nine of ten, but about one magnetic run in fifty ended in another state."}, "notes": ["A learned potential took the relaxation's first steps, and DFT finished it. No distortion of lower symmetry was looked for, except any that an order of spins or orbitals brings, so the crystal may be unstable against one.", "The hull is built from a list of measured and predicted phases of these elements, in the same method. Most of those were relaxed by a learned potential and then loosely by DFT, which in a few left the potential's cell as it was.", "In our tests the cohesive energies of 22 transition metals missed by 0.4 eV per atom on average, and a compound carries its elements' errors in proportion.", "The states at the Fermi level are averaged over about 0.1 eV.", "A label such as Mo1 counts that element's sites, in the structure's order.", "The formation energy is relative to bcc Mo, ferromagnetic fcc Co (lower in r²SCAN than its usual form) and diamond Si.", "Our list of phases has no other structure of this formula, so none was compared.", "r²SCAN puts the magnetic metals Cr, Fe and Co too low in energy beside many of their compounds, so one that has been made can seem unstable, most of all where that element is among its competing phases. In our tests, the formation energies of CoSb, Co₂P, Zr₂Co, HfCo₂, FeGe, FeSi and Cr₃Si lay about 0.1 to 0.2 eV per atom above measured ones, but those of Pt's alloys with Cr or Fe (CrPt₃, FePt, FePt₃ and Fe₃Pt) lay about as far below.", "r²SCAN can give a metal moments that are too large, or that the real one lacks, and can choose the wrong order."], "structure": {"cell": {"a": 4.892, "b": 4.875, "c": 9.761}, "sites": [["Mo", "2i", 0.248, 0, 0], ["Mo", "2j", 0.2511, 0, 0.5], ["Mo", "2r", 0, 0.5, 0.1259], ["Mo", "2r", 0, 0.5, 0.3751], ["Mo", "4v", 0.5, 0.2485, 0.2484], ["Co", "1f", 0.5, 0.5, 0], ["Si", "1h", 0.5, 0.5, 0.5], ["Si", "2q", 0, 0, 0.2494]], "relaxed_in": "r²SCAN", "before_relaxation": {"source": "a calculated one, made by putting other elements into a structure from the Materials Project or the Crystallography Open Database and relaxing it with the learned potential PET-OMat", "space_group": "Pmmm", "cell": {"a": 4.896, "b": 4.896, "c": 9.799}, "sites": [["Mo", "2i", 0.25, 0, 0], ["Mo", "2j", 0.2494, 0, 0.5], ["Mo", "2r", 0, 0.5, 0.1254], ["Mo", "2r", 0, 0.5, 0.3747], ["Mo", "4v", 0.5, 0.2491, 0.2487], ["Co", "1f", 0.5, 0.5, 0], ["Si", "1h", 0.5, 0.5, 0.5], ["Si", "2q", 0, 0, 0.25]]}}, "values": {"formation_energy_eV_per_atom": -0.221, "energy_above_hull_meV_per_atom": 25, "cohesive_energy_eV_per_atom": 5.61, "band_gap_eV": 0.0, "states_at_fermi_level_per_eV_per_atom": 0.52, "unenhanced_sommerfeld_coefficient_mJ_per_K2_per_mol_of_atoms": 1.23, "density_g_per_cm3": 9.23, "volume_Å3_per_atom": 14.55, "magnetic_order": "antiferromagnetic", "kind_of_order_is_decided_in_this_method": true, "net_moment_μB_per_formula_unit": 0.0, "dimensions_of_bonding": 3, "is_polar": false, "nearest_neighbours_Å": {"Mo–Mo": 2.42, "Mo–Co": 2.72, "Mo–Si": 2.72}, "neighbours": {"Mo1 and Mo3": "10 Mo (2 at 2.43 to 2.47 and 8 at 2.98 to 2.99 Å), 2 Si at 2.72 Å and 2 Co at 2.73 to 2.74 Å", "Mo2 and Mo4": "10 Mo (2 at 2.43 to 2.46 and 8 at 2.99 to 3.00 Å) and 4 Si at 2.72 to 2.74 Å", "Mo5": "10 Mo (2 at 2.42 to 2.45 and 8 at 2.98 to 3.00 Å), 1 Co at 2.72 Å and 3 Si (2 at 2.73 and 1 at 2.75 Å)", "Co": "12 Mo (4 at 2.72, 4 at 2.73 and 4 at 2.74 Å) [icosahedron]", "Si1 and Si2": "12 Mo at 2.72 to 2.75 Å [icosahedron]"}, "lowest_mixture_of_other_formulas": [{"formula": "Mo3Si", "space_group": "Pm-3n", "share_of_atoms": 0.75, "formation_energy_eV_per_atom": -0.329, "structure_is_from": "the Materials Project"}, {"formula": "Mo", "share_of_atoms": 0.188}, {"formula": "Co", "share_of_atoms": 0.062}], "energy_above_that_mixture_meV_per_atom": 25}, "run_times": {"relaxation_and_ground_state": ["The learned potential PET-OMat, first guess at the structure, which DFT may not use (16 atoms): 9 s on 4 vCPUs (AMD EPYC).", "r²SCAN single point, 2 runs (16 atoms): 20 s (144 k-points, light settings) and 22 s (48 k-points, spin-polarised) on 4 vCPUs (AMD EPYC).", "r²SCAN single point, 13 runs (spin-polarised): from 11 s (16 atoms, 150 k-points, light settings) to 62 s (32 atoms, 192 k-points) on 16 vCPUs (AMD EPYC), summing to 5.9 min.", "r²SCAN relaxation, 4 runs (spin-polarised): from 33 s (16 atoms, 180 k-points, 6 steps) to 79 s (32 atoms, 96 k-points, 5 steps) on 16 vCPUs (AMD EPYC), summing to 3.9 min.", "r²SCAN relaxation (32 atoms, 108 k-points, spin-polarised, 5 steps): 9.3 min on 32 vCPUs (AMD EPYC).", "r²SCAN single point, 2 runs (32 atoms, 192 k-points, spin-polarised): 9.3 to 11 min each on 16 vCPUs (AMD EPYC).", "r²SCAN single point with band energies (32 atoms, 192 k-points, bands at 102 k-points, spin-polarised): 96 s on 16 vCPUs (AMD EPYC).", "Together these used 14 vCPU-hours."]}}